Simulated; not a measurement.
{"formula": "TaIrS4", "space_group": "Pmn2_1", "property": "band gap", "method": {"name": "HSE06, without phonons or spin–orbit coupling, but for the values that name the coupling", "program": "dft", "known_error": "In our tests on nine compounds of Pd, Pt or Ir without moments, none an oxide, fluoride or chloride, HSE06 missed the measured gap by 0.3 eV on average, either way."}, "notes": ["In our tests on eight semiconductors of Ru or Ir, HSE06's gaps were 0.3 eV wider than measured on average, and r²SCAN's were the nearer in six.", "HSE06's band edges were sought on its k-mesh, at points where the ground state's bands lie at or near their edges, and where its own levels pointed to a narrower gap. So a place that symmetry doesn't fix is usually taken from those bands, and is only rough.", "The change that spin–orbit coupling makes to the gap is from HSE06 made self-consistent with it.", "Coordinates of k are in the reciprocal axes of the conventional cell."], "values": {"band_gap_eV": 1.01, "gap_type": "indirect", "valence_top_at": "near k = (0.03, 0.5, 0.33)", "conduction_bottom_at": "Γ", "least_direct_gap_eV": 1.06, "least_direct_gap_at": "zone-boundary point k = (0, 0.5, 0)", "band_gap_with_spin_orbit_eV": 0.99, "least_direct_gap_with_spin_orbit_eV": 1.05}, "structure": {"cell": {"a": 3.469, "b": 11.284, "c": 11.86}, "sites": [["Ir", "2a", 0, 0.035, 0], ["Ir", "2a", 0, 0.241, 0.4965], ["Ta", "2a", 0, 0.551, 1.0031], ["Ta", "2a", 0, 0.7567, 0.4957], ["S", "2a", 0, 0.0581, 0.3953], ["S", "2a", 0, 0.1886, 0.8607], ["S", "2a", 0, 0.3493, 0.1088], ["S", "2a", 0, 0.393, 0.6378], ["S", "2a", 0, 0.5549, 0.3911], ["S", "2a", 0, 0.7, 0.8667], ["S", "2a", 0, 0.8523, 0.1006], ["S", "2a", 0, 0.9076, 0.6304]], "relaxed_in": "r²SCAN+rVV10", "starting_structure": "a guess, made by putting other elements into another crystal's structure, and relaxing or resizing it with learned potentials"}, "ground_state": {"method": "r²SCAN+rVV10", "program": "dft", "energy_above_hull_meV_per_atom": 0, "band_gap_eV": 0.51, "band_gap_with_spin_orbit_eV": 0.51, "magnetic_order": "none"}, "run_times": {"this_property": ["HSE06 single point with band energies (24 atoms, 32 k-points, bands at 1 k-point): 64 s on 32 vCPUs (AMD EPYC).", "HSE06 single point with band energies (24 atoms, 10 k-points, bands at 2 k-points): 47 s on 16 vCPUs (AMD EPYC).", "HSE06 single point (24 atoms, 32 k-points): 2.0 min on 32 vCPUs (AMD EPYC).", "HSE06+SOC single point with band energies (24 atoms, 10 k-points, bands at 2 k-points): 3.9 min on 32 vCPUs (AMD EPYC).", "Together these used 3.9 vCPU-hours."]}}